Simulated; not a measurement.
{"formula": "Nb5MoMn4", "space_group": "P4/mmm", "property": "relaxed structure and formation energy", "method": {"name": "r²SCAN", "program": "dft", "known_error": "On alloys and other crystals with few anions or none in our tests, it missed measured formation enthalpies by 0.05 eV per atom and volumes by 1.5% on average. Its competing phases and elements may have used any of our builds. Put on one zero, their energies agreed within 0.13 meV per atom in nine of ten, but about one magnetic run in fifty ended in another state."}, "notes": ["A learned potential took the relaxation's first steps, and DFT finished it. No distortion of lower symmetry was looked for, except any that an order of spins or orbitals brings, so the crystal may be unstable against one.", "In our tests the cohesive energies of 22 transition metals missed by 0.4 eV per atom on average, and a compound carries its elements' errors in proportion.", "The states at the Fermi level are averaged over about 0.1 eV.", "A label such as Nb1 counts that element's sites, in the structure's order.", "The formation energy is relative to bcc Nb, bcc Mo and antiferromagnetic δ-Mn (lower in r²SCAN than its usual form).", "Our list of phases has no other structure of this formula, so none was compared."], "values": {"formation_energy_eV_per_atom": 0.024, "energy_above_hull_meV_per_atom": 87, "cohesive_energy_eV_per_atom": 5.05, "band_gap_eV": 0.0, "states_at_fermi_level_per_eV_per_atom": 0.45, "unenhanced_sommerfeld_coefficient_mJ_per_K2_per_mol_of_atoms": 1.06, "density_g_per_cm3": 8.79, "volume_Å3_per_atom": 14.74, "magnetic_order": "none", "dimensions_of_bonding": 3, "is_polar": false, "nearest_neighbours_Å": {"Nb–Mn": 2.65, "Nb–Mo": 2.73}, "neighbours": {"Nb1": "8 Mn at 2.66 Å and 6 Nb (2 at 3.04 and 4 at 3.09 Å)", "Nb2": "8 Mn (4 at 2.65 and 4 at 2.66 Å) and 6 Nb (1 at 3.04, 1 at 3.05 and 4 at 3.09 Å)", "Nb3": "4 Mn at 2.67 Å, 4 Mo at 2.73 Å and 6 Nb (1 at 3.05, 4 at 3.09 and 1 at 3.30 Å)", "Mo": "8 Nb at 2.73 Å, 4 Mo at 3.09 Å and 2 Mn at 3.19 Å", "Mn1": "8 Nb at 2.66 Å and 6 Mn (2 at 3.03 and 4 at 3.09 Å)", "Mn2": "8 Nb (4 at 2.65 and 4 at 2.67 Å), 5 Mn (1 at 3.03 and 4 at 3.09 Å) and 1 Mo at 3.19 Å"}, "lowest_mixture_of_other_formulas": [{"formula": "NbMn2", "space_group": "P6_3/mmc", "share_of_atoms": 0.6, "formation_energy_eV_per_atom": -0.055, "structure_is_from": "the Materials Project"}, {"formula": "Nb2Mo", "space_group": "I4/mmm", "share_of_atoms": 0.3, "formation_energy_eV_per_atom": -0.1, "structure_is_from": "Alexandria"}, {"formula": "Nb", "share_of_atoms": 0.1}], "energy_above_that_mixture_meV_per_atom": 87}, "structure": {"cell": {"a": 3.086, "c": 15.474}, "sites": [["Nb", "1a", 0, 0, 0], ["Nb", "2g", 0, 0, 0.1964], ["Nb", "2g", 0, 0, 0.3935], ["Mo", "1d", 0.5, 0.5, 0.5], ["Mn", "2h", 0.5, 0.5, 0.0979], ["Mn", "2h", 0.5, 0.5, 0.2936]], "relaxed_in": "r²SCAN", "before_relaxation": {"source": "a calculated one from the Alexandria database", "space_group": "P4/mmm", "cell": {"a": 3.106, "c": 15.564}, "sites": [["Nb", "1a", 0, 0, 0], ["Nb", "2g", 0, 0, 0.1963], ["Nb", "2g", 0, 0, 0.3935], ["Mo", "1d", 0.5, 0.5, 0.5], ["Mn", "2h", 0.5, 0.5, 0.0979], ["Mn", "2h", 0.5, 0.5, 0.2935]]}}, "notes_on_the_results": {"notes": ["The hull is built from a list of measured and predicted phases of these elements, in the same method. Most of those were relaxed by a learned potential and then loosely by DFT, which in a few left the potential's cell as it was. Where a further search of such a phase's structure and magnetic order ended lower and lowers the hull, that result counts.", "No lower state came from starting with parallel or opposed spins."]}, "run_times": {"relaxation_and_ground_state": ["The learned potential PET-OMat, first guess at the structure, which DFT may not use (10 atoms): 10 s on 4 vCPUs (AMD EPYC).", "r²SCAN single point, 13 runs (10 atoms): from 12 s (256 k-points, light settings) to 46 s (256 k-points, spin-polarised, light settings) on 4 vCPUs (AMD EPYC), summing to 5.5 min.", "r²SCAN single point, 13 runs (20 atoms, 128 k-points, spin-polarised, light settings): 12 to 26 s each on 16 vCPUs (AMD EPYC), summing to 3.8 min.", "r²SCAN relaxation, 3 runs (10 atoms): from 9 s (288 k-points, 5 steps) to 56 s (256 k-points, spin-polarised, 13 steps) on 16 vCPUs (AMD EPYC), summing to 2.0 min.", "r²SCAN single point (10 atoms, 256 k-points, spin-polarised, light settings): 46 s on 4 vCPUs (AMD EPYC).", "r²SCAN single point with band energies (10 atoms, 324 k-points, bands at 162 k-points): 11 s on 16 vCPUs (AMD EPYC).", "Together these used 2.0 vCPU-hours."]}}